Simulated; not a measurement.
{"formula": "ScHfRu2", "space_group": "P4/mmm", "property": "plasma frequency and Fermi velocity", "method": {"name": "r²SCAN", "program": "The DFT code and BoltzTraP2 26.3.1", "known_error": "In our tests on 28 metals, its plasma frequencies missed the measured ones by 13% in the median and were mostly too high, most of all in the magnets Fe and FeSn, at 1.7 and 2.6 times the measured."}, "notes": ["BoltzTraP2 interpolated the bands from 288 irreducible k-points. The sums over the Fermi surface are at 300 K, without spin–orbit coupling. The plasma frequency is Drude's, unscreened. All electrons are taken to have one mean free path λ, which isn't calculated. Correlations that make electrons heavier are left out."], "structure": {"cell": {"a": 4.538, "c": 3.207}, "sites": [["Sc", "1a", 0, 0, 0], ["Hf", "1c", 0.5, 0.5, 0], ["Ru", "2e", 0, 0.5, 0.5]], "relaxed_in": "r²SCAN", "starting_structure": "a calculated one from the Open Quantum Materials Database"}, "values": {"plasma_frequency_eV": 6.3, "rms_fermi_velocity_1e5_m_per_s": 8.02, "resistivity_times_mean_free_path_1e-16_ohm_m2": 10.3, "lowest_plasma_frequency_eV": 6.17, "highest_plasma_frequency_eV": 6.55, "resistivity_times_mean_free_path_along_best_axis_1e-16_ohm_m2": 9.32, "resistivity_times_mean_free_path_along_worst_axis_1e-16_ohm_m2": 10.8}, "ground_state": {"method": "r²SCAN", "program": "dft", "energy_above_hull_meV_per_atom": 0, "magnetic_order": "none"}, "notes_on_the_results": {"notes": ["The plasma frequency is 6.17 eV in the ab plane and 6.55 along c, with a root mean square of 6.30. On their own k-mesh, these sums have 0.39 states per eV and atom at the Fermi level.", "The resistivity times λ is 10.8 × 10⁻¹⁶ Ω m² in the ab plane and 9.32 along c, with a harmonic mean of 10.3."]}, "run_times": {"this_property": ["r²SCAN single point with band energies, 3 runs (4 atoms, 648 k-points): from 8 s (bands at 117 k-points) to 19 s (bands at 320 k-points) on 4 vCPUs (Intel Xeon), summing to 38 s.", "BoltzTraP2, band interpolation and Boltzmann transport, 2 runs (4 atoms, 5 bands): 13 s (117 irreducible k-points) and 13 s (288 irreducible k-points) on 4 vCPUs (AMD EPYC).", "Together these used 4.3 vCPU-minutes."]}}